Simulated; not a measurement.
{"series": "Ca through sheets with a six-atom hole (one ring)", "what_changes": "the sheet", "about": "These values are gathered from the members' own records, and the series may have further members that aren't given here. A pair of members is compared in the methods that have both. The methods disagree on it if two put it in opposite orders, each by more than any stated margin, and it's otherwise too close to tell if one is within that margin. Signs are counted likewise. A percentage is null where the mean size is within the margin. Agreement between methods doesn't show that they're right.", "quantities": [{"quantity": "the barrier for one neutral atom to pass through, from where it lands on the upper face (0 where it falls into the opening; a low one can hide a deep trap, as it leaves out the energy to get away), in eV", "methods_and_checks": ["Plane-wave PAW DFT in our DFT code, on a neutral, free-standing sheet. r²SCAN+rVV10 (in TaS₂ and NbS₂, rev-vdW-DF2) relaxed the minima and paths, which the learned potential PET-MAD-S 1.6 proposed, and the other functionals are single points at its structures. The barriers are unchecked, as we found no measured one for a metal's passage through a known opening. Against related measurements, mostly on supported sheets or bulk crystals, r²SCAN+rVV10 missed two of our marks. Taking a top under the free atom's energy plus 0.3 eV as passable, it gave 4 of 5 reported outcomes (3 of them inferred with DFT's help), but not the only one that was blocked, Au at bilayer silica. For K on graphene it gave a binding 46% (0.46 eV) stronger, and a height just over 7% lower, than those on graphite, against marks of 25% and 7%. It met our marks on 6 bond lengths in graphene's holes (1.2% off on average; 4 are EXAFS fits of N-doped carbon powders) and on adatoms' sites and magnetism (5 of 6 right, but not Co's site). The search can miss a lower path or minimum. A second one, with other random starts and twice the effort, moved 5 of 58 random cases' barriers by over 0.1 eV: one down by 0.4 eV (53%), and four up by 8 to 14%. Another learned potential led DFT to a barrier over 0.1 eV lower in 2 of 27 (by 4 to 5%), and to such a deeper minimum in 1 of 28 (by 7% of its binding). Cells about twice as large moved 10 barriers by 0.05 eV on average (1.5% of their mean, but 45% of the smallest), and their binding energies by up to 7%, though the cases that depend most on the k-mesh weren't among them. In 4 cases VASP, on the same structures, differed by up to 0.02 eV in the barrier (at most 8%) and up to 0.13 eV in the binding energy (29% of that one)."], "members": [{"member": "graphene", "note": "From above the atom relaxes as far as it does from below, so no barrier was found on the way in. What holds it back is the depth of its minimum. In r²SCAN+rVV10 the opening holds the atom 5.5 eV more tightly than the perfect sheet does, so getting away costs more than passing.", "r²SCAN+rVV10": 0.0}, {"member": "monolayer h-BN", "note": "From above the atom relaxes as far as it does from below, so no barrier was found on the way in. What holds it back is the depth of its minimum. In r²SCAN+rVV10 the opening holds the atom 6.2 eV more tightly than the perfect sheet does, so getting away costs more than passing.", "r²SCAN+rVV10": 0.0}]}, {"quantity": "the atom's binding energy in the deepest minimum that was found at the opening with the sheet's atoms in their places, from the free atom (positive where it binds), in eV", "methods_and_checks": ["Plane-wave PAW DFT in our DFT code, on a neutral, free-standing sheet. r²SCAN+rVV10 (in TaS₂ and NbS₂, rev-vdW-DF2) relaxed the minima and paths, which the learned potential PET-MAD-S 1.6 proposed, and the other functionals are single points at its structures. The barriers are unchecked, as we found no measured one for a metal's passage through a known opening. Against related measurements, mostly on supported sheets or bulk crystals, r²SCAN+rVV10 missed two of our marks. Taking a top under the free atom's energy plus 0.3 eV as passable, it gave 4 of 5 reported outcomes (3 of them inferred with DFT's help), but not the only one that was blocked, Au at bilayer silica. For K on graphene it gave a binding 46% (0.46 eV) stronger, and a height just over 7% lower, than those on graphite, against marks of 25% and 7%. It met our marks on 6 bond lengths in graphene's holes (1.2% off on average; 4 are EXAFS fits of N-doped carbon powders) and on adatoms' sites and magnetism (5 of 6 right, but not Co's site). The search can miss a lower path or minimum. A second one, with other random starts and twice the effort, moved 5 of 58 random cases' barriers by over 0.1 eV: one down by 0.4 eV (53%), and four up by 8 to 14%. Another learned potential led DFT to a barrier over 0.1 eV lower in 2 of 27 (by 4 to 5%), and to such a deeper minimum in 1 of 28 (by 7% of its binding). Cells about twice as large moved 10 barriers by 0.05 eV on average (1.5% of their mean, but 45% of the smallest), and their binding energies by up to 7%, though the cases that depend most on the k-mesh weren't among them. In 4 cases VASP, on the same structures, differed by up to 0.02 eV in the barrier (at most 8%) and up to 0.13 eV in the binding energy (29% of that one)."], "members": [{"member": "graphene", "r²SCAN+rVV10": 6.64, "HSE06+rVV10": 6.49, "rev-vdW-DF2": 7.08, "RPBE": 6.49}, {"member": "monolayer h-BN", "r²SCAN+rVV10": 6.36, "HSE06+rVV10": 5.95, "rev-vdW-DF2": 5.69, "RPBE": 5.35}], "agreement": {"margin": 0.1, "all methods": {"on_each_member's_sign": {"agree": 2, "disagree": 0}, "on_each_pair's_order": {"agree": 1, "disagree": 0}}, "HSE06+rVV10 against r²SCAN+rVV10": {"on_each_member's_sign": {"agree": 2, "disagree": 0}, "on_each_pair's_order": {"agree": 1, "disagree": 0}, "mean_difference": -0.28, "mean_absolute_difference_as_percent_of_the_mean_size": 4.3, "mean_absolute_difference_in_changes_between_members_as_percent_of_their_mean_size": 92.9}, "rev-vdW-DF2 against r²SCAN+rVV10": {"on_each_member's_sign": {"agree": 2, "disagree": 0}, "on_each_pair's_order": {"agree": 1, "disagree": 0}, "mean_difference": -0.115, "mean_absolute_difference_as_percent_of_the_mean_size": 8.5, "mean_absolute_difference_in_changes_between_members_as_percent_of_their_mean_size": 396.4}, "RPBE against r²SCAN+rVV10": {"on_each_member's_sign": {"agree": 2, "disagree": 0}, "on_each_pair's_order": {"agree": 1, "disagree": 0}, "mean_difference": -0.58, "mean_absolute_difference_as_percent_of_the_mean_size": 8.9, "mean_absolute_difference_in_changes_between_members_as_percent_of_their_mean_size": 307.1}}}]}